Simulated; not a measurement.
{"formula": "Ba6AsP2", "space_group": "C2/m", "property": "magnetic moments under pressure", "method": {"name": "r²SCAN+rVV10, from cells of slightly less and more volume with the shape and atoms relaxed, at 0 K", "program": "dft", "known_error": "In our tests of r²SCAN on three strongly magnetic metals, the net moment's fall with pressure was within 12% of the measured one in two of them, but three times too small in YFe₂, and in 29 crystals whose d ln m/d ln V was 1 or more, another meta-GGA found no magnetic order in half, and typically differed by a factor of two in the rest."}, "notes": ["Its molecules, chains or layers are only weakly bound to one another, so the modulus, and any slope per GPa, is rough."], "caution": "The crystal's structure or ground state is in some doubt; see the notes after the results.", "structure": {"cell": {"a": 20.663, "b": 4.704, "c": 9.394, "beta": 104.21}, "sites": [["Ba", "4i", 0.1611, 0, 0.1055], ["Ba", "4i", 0.1749, 0, 0.5693], ["Ba", "4i", 0.4918, 0, 0.7605], ["As", "2a", 0, 0, 0], ["P", "4i", 0.3334, 0, 0.6624]], "relaxed_in": "r²SCAN+rVV10", "starting_structure": "a calculated one from the Alexandria database"}, "values": {"log_moment_slope_with_log_volume": -0.83, "hydrostatic_bulk_modulus_GPa": 12.1}, "ground_state": {"method": "r²SCAN+rVV10", "program": "dft", "energy_above_hull_meV_per_atom": 30, "magnetic_order": "ferromagnetic"}, "notes_on_the_results": {"notes": ["With 2% less and more volume (steps of 0.02 in ln V), and the shape and atoms relaxed, in the same magnetic order, the pressure changes by +0.25 and −0.23 GPa, which is a bulk modulus of 12.1 GPa. Each 1% of volume changes a by 0.42%, b by 0.20% and c by 0.49%, and the angles too.", "The integral of the spin density's size, which is 0.25 μB per atom, changes by +1.56% when squeezed and by −1.75% when stretched, so d ln m/d ln V is −0.83. The net moment changes by +0.008 and −0.012 μB per formula unit.", "The remaining notes are on the crystal's structure and ground state.", "DFT often gives a metal weak moments that the real one lacks, so this one's may not be real.", "A distortion to a lower symmetry shifts atoms by up to 0.06 Å, which is averaged out in the structure that is given.", "The ground state's bands, in r²SCAN+rVV10, touch or overlap only slightly, and that functional can close a real gap."]}, "run_times": {"this_property": ["r²SCAN+rVV10 relaxation in a fixed cell, 9 runs (9 atoms, 240 k-points, spin-polarised, 3 steps): 73 s to 2.0 min each on 16 vCPUs (AMD EPYC), summing to 15 min."]}}